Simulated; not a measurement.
{"formula": "K2Pb(OH)6", "space_group": "R-3", "property": "point defect", "of": {"defect": "O vacancy"}, "method": {"name": "r²SCAN supercell at one k-point, searched from several starting structures in PBEsol, corrected for its size, and set against HSE06's band edges", "program": "VASP 6.6.1, with our DFT code for the band edges and the permittivity, and pydefect 0.10.1 for the correction", "known_error": "Seven anion vacancies' levels were 0.6 eV from measured ones on average; formation energies were 0.5 eV off for Schottky and Frenkel pairs, nearly all in halides, and a like calculation of neutral oxygen vacancies was 0.8 eV off."}, "notes": ["Charges from +2 to 0 were calculated, in a supercell of 105 atoms whose images lie 11.0 Å apart. There, at one mean-value k-point, away from Γ, VASP relaxed five defect structures with PBEsol, and then, with r²SCAN, the best at each charge that the defect held. A relaxation stops, often at its first step in the second functional, once it is predicted to gain under 4 meV more in the first or 8 meV in the second, and that gain is counted. One that runs out of steps may have up to 50 meV left. The size correction (after Kumagai and Oba) uses a static permittivity of 7.0 to 7.9 by axis.", "Only the nearest neighbours are listed, so longer bonds may be left out. In such a compound of Pb, HSE06's gap may be too wide as well as too narrow, and the levels' depths err with it. The edges' error also passes into the formation energies of charged states, and of those with a shallow or localised carrier.", "The remaining notes are on the crystal's structure and ground state.", "The gap in r²SCAN is typically 20 to 30% too narrow, by our tests."], "caution": "Some of these results are doubtful; see the notes after them.", "values": {"host_band_gap_eV": 3.79, "stable_charges": [2, 1, 0], "further_charges_may_be_stable": true, "transition_levels": [{"charges": "+2/+1", "above_valence_band_eV": 2.13, "below_conduction_band_eV": 1.67}, {"charges": "+1/0", "above_valence_band_eV": 3.37, "below_conduction_band_eV": 0.42}], "formation_energy_with_fermi_level_at_valence_band_top_eV": {"+2": -3.02, "+1": -0.89, "0": 2.48}, "formation_energy_with_fermi_level_in_mid_gap_eV": 0.77, "growth_for_these_energies": {"chemical_potentials_from_elements_at_0_K_eV": {"O": -0.88}, "in_equilibrium_with": ["solid KOH·H₂O from the Materials Project", "solid PbO from the Materials Project"]}, "unpaired_electrons": {"+2": 0, "+1": 1, "0": 0}, "capture_of_a_carrier": {"charge_before": 1, "captures": "hole", "zero_phonon_line_eV": 2.13, "relaxation_energy_eV": 1.4, "mean_phonon_energy_meV": 78, "huang_rhys_factor": null, "classical_barrier_to_nonradiative_capture_eV": 0.09, "emission_peak_if_radiative_eV": null, "emission_width_at_300_K_eV": null}}, "structure": {"cell": {"a": 6.641, "c": 12.839}, "sites": [["K", "6c", 0, 0, 0.2875], ["Pb", "3a", 0, 0, 0], ["O", "18f", 0.0293, 0.4472, 0.762], ["H", "18f", 0.0018, 0.449, 0.1953]], "relaxed_in": "r²SCAN", "starting_structure": "a calculated one from the Materials Project"}, "ground_state": {"method": "r²SCAN", "program": "our DFT code", "energy_above_hull_meV_per_atom": 0, "magnetic_order": "none"}, "notes_on_the_results": {"notes": ["Aligned by the mean electrostatic potential, HSE06's valence-band top lies 0.69 eV below r²SCAN's, and its conduction-band bottom 0.31 eV above r²SCAN's, whose gap is 2.79 eV with the supercell's settings. These values leave out spin–orbit coupling, which hardly changes the ground state's gap. Unless it is said below, a deep level stays put while those edges move, so its depth changes by that edge's shift.", "At a charge of +2, one H atom nearby moves 1.2 Å away from the site, and then has 1 O at 0.98 Å. At a charge of +1, with one unpaired electron and 90% of the atoms' spin on one Pb and four O, one H atom nearby moves 1.3 Å away from the site, and then has 1 O at 1.00 Å. At a charge of 0, one H atom nearby moves 1.2 Å, into the empty site, and then has 1 Pb at 1.84 Å and 1 H at 2.14 Å.", "By these energies the crystal can't form from H₂ and O₂ at 1000 K and 1 bar (−0.71 eV for H and −1.10 eV for O), so the growth that needs the least of those gases is taken, whether or not it is the best.", "At a charge of +1 the defect can capture a hole from the valence-band top, which frees 2.13 eV. The atoms then move, by 5.1 amu^½ Å in mass-weighted distance, and give 1.40 eV to phonons, so the emission peaks at 0.72 eV. Of that relaxation, 0.37 eV is the correction for the cell's size, mostly for the ions' polarisation beyond it. The motion and its forces are only those within the cell. By the forces that set off that motion, the phonons' mean energy is 78 meV, and so the Huang–Rhys factor is 18. That makes the band 0.78 eV wide at half its height in the cold, and 0.82 eV at 300 K. The two states' parabolas cross 0.09 eV up, which is the classical barrier to capture without light. Any error in HSE06's gap passes into these energies. Stiff modes rule the phonons' mean energy, and far softer ones the atoms' motion, so that Huang–Rhys factor can't be trusted. By these energies so much of what the capture frees goes to phonons that it would hardly give light, so its peak and width are only for information. The hole is taken from its band's edge, though by this method it first traps itself in this crystal, by 0.84 eV, which would lower the zero-phonon line by as much. In our tests in GaN, this method's emission peaks were 0.15 to 0.9 eV too low.", "No run was made at a negative charge, since the search stops where PBEsol shows no level of the defect's own for more electrons, so such a state isn't ruled out.", "With the Fermi level less than 1.51 eV above the valence-band top its energy is below zero, so it would form until it had pushed the Fermi level back."]}, "run_times": {"this_property": ["Our DFT code, r²SCAN single point (15 atoms, 4×4×4 k-mesh): 5 s on 4 vCPUs (Intel Xeon).", "Our DFT code, HSE06 single point (15 atoms, 4×4×4 k-mesh): 23 s on 16 vCPUs (Intel Xeon).", "Our DFT code, r²SCAN single point with band energies (15 atoms, 5×5×5 k-mesh, bands at 4 k-points): 9 s on 4 vCPUs (Intel Xeon).", "Our DFT code, r²SCAN DFPT Γ-point phonons, permittivity and Born charges with their ground state (15 atoms, 80 k-points, further k-points of its own for the field's response): 22 s on 16 vCPUs (AMD EPYC).", "pydefect, finite-size charge corrections, 10 runs: 2 to 4 s each on 4 vCPUs (AMD EPYC), summing to 26 s.", "Its runs, timed or not, include those on the perfect crystal, and any on an element, but not those behind its hull of competing phases."]}}